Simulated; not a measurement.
{"formula": "Cs2PdAt2Cl4", "space_group": "I4/mmm", "property": "band gap", "method": {"name": "HSE06, without phonons or spin–orbit coupling, but for the values that name the coupling", "program": "dft", "known_error": "We have no test on such crystals, and in our tests on nine compounds of Pd, Pt or Ir without moments, none an oxide, fluoride or chloride, HSE06 missed the measured gap by 0.3 eV on average, either way."}, "notes": ["The change that spin–orbit coupling makes to the gap is from HSE06 made self-consistent with it.", "Coordinates of k are in the reciprocal axes of the conventional cell.", "The remaining notes are on the crystal's structure and ground state.", "Nearly all the compounds of At from which the hull is built are copies of like elements' compounds, so a missing competing phase is likelier than usual.", "Spin–orbit coupling, left out unless a result names it, is strong in At. In our r²SCAN tests it raised four astatides' formation energies by 0.2 eV per At atom, lowered KAtF₄'s by as much, and narrowed the astatides' gaps by up to 0.9 eV.", "The ground state's two gaps alone don't show whether spin–orbit coupling has inverted the bands."], "structure": {"cell": {"a": 8.114, "c": 9.086}, "sites": [["Cs", "4d", 0, 0.5, 0.25], ["Pd", "2a", 0, 0, 0], ["At", "4e", 0, 0, 0.3354], ["Cl", "8h", 0.2018, 0.2018, 0]], "relaxed_in": "r²SCAN+rVV10", "starting_structure": "a guess, made by putting other elements into another crystal's structure, with its cell estimated from like compounds, by learned potentials and a fit to DFT's volumes"}, "values": {"band_gap_eV": 1.35, "gap_type": "indirect", "valence_top_at": "Γ", "conduction_bottom_at": "zone-boundary point k = (0, 0, 1)", "least_direct_gap_eV": 1.55, "least_direct_gap_at": "zone-boundary point k = (0.5, 0.5, 0)", "band_gap_with_spin_orbit_eV": 0.85, "least_direct_gap_with_spin_orbit_eV": 1.2}, "ground_state": {"method": "r²SCAN+rVV10", "program": "dft", "energy_above_hull_meV_per_atom": 0, "band_gap_eV": 0.8, "band_gap_with_spin_orbit_eV": 0.34, "magnetic_order": "none"}, "run_times": {"this_property": ["HSE06 single point with band energies, 3 runs (9 atoms): from 28 s (3×3×3 k-mesh, bands at 5 k-points) to 56 s (75 k-points, bands at 5 k-points) on 16 vCPUs (Intel Xeon), summing to 1.9 min.", "HSE06+SOC single point (9 atoms, 32 k-points): 5.4 min on 16 vCPUs (Intel Xeon).", "Together these used 2.0 vCPU-hours."]}}